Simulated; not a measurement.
{"formula": "SrAuZn2Al", "space_group": "Imm2", "property": "electric field gradients and quadrupole couplings", "method": {"name": "r²SCAN", "program": "dft", "known_error": "These runs use's own PAW data, which differ from the ground state's."}, "notes": ["The gradients are for atoms at rest. Vzz is the tensor's principal value of largest size. A coupling is the size of eQVzz/h, for the isotope's tabulated quadrupole moment Q (Stone, IAEA, INDC(NDS)-0833, 2021). A site's number counts its element's sites in the structure's order.", "Spin–orbit coupling is left out, which can move the gradients at and beside Au. In our tests it moved some heavy elements' by next to nothing, and Bi's in Bi₂Se₃ by over half."], "caution": "Some of these results are doubtful; see the notes after them.", "values": {"sites": {"Sr": {"Vzz_1e21_V_per_m2": 3.16, "asymmetry": 0.28, "isotope": "87Sr", "quadrupole_coupling_size_MHz": 23.3, "highest_NQR_line_MHz": 3.86}, "Au": {"Vzz_1e21_V_per_m2": 8.67, "asymmetry": 0.23, "Vzz_axis": "along b", "isotope": "197Au", "quadrupole_coupling_size_MHz": 115, "highest_NQR_line_MHz": 57.8}, "Zn1": {"Vzz_1e21_V_per_m2": 1.49, "asymmetry": 0.15, "isotope": "67Zn", "quadrupole_coupling_size_MHz": 4.41, "highest_NQR_line_MHz": 1.32}, "Zn2": {"Vzz_1e21_V_per_m2": 0.67, "asymmetry": 0.8, "isotope": "67Zn", "quadrupole_coupling_size_MHz": 1.97, "highest_NQR_line_MHz": 0.54}, "Al": {"Vzz_1e21_V_per_m2": -1.01, "asymmetry": 0.17, "isotope": "27Al", "quadrupole_coupling_size_MHz": 3.58, "highest_NQR_line_MHz": 1.07}}}, "structure": {"cell": {"a": 4.308, "b": 4.355, "c": 11.076}, "sites": [["Sr", "2a", 0, 0, 0], ["Au", "2a", 0, 0, 0.3805], ["Zn", "2a", 0, 0, 0.6193], ["Zn", "2b", 0, 0.5, 0.244], ["Al", "2b", 0, 0.5, 0.7503]], "relaxed_in": "r²SCAN", "starting_structure": "a calculated one from the Alexandria database"}, "ground_state": {"method": "r²SCAN", "program": "dft", "energy_above_hull_meV_per_atom": 31, "magnetic_order": "none"}, "notes_on_the_results": {"notes": ["By Löwdin's projections in the DFT code, Au's d orbitals hold 9.67 electrons, and dxy + dx²−y² − (dxz + dyz)/2 − dz² is −0.03, with z along the axis of Vzz. These counts move charge from anions to cations, so they compare only between sites with like neighbours, and to about 0.03 electron. A positive imbalance makes Vzz more positive, but uneven p orbitals, which aren't counted, often outweigh it.", "The gradient at Au is less sure than the known error says. Those of linear gold(I) were 11 to 38% too small, and those of square-planar gold(III) up to 1.9 mm/s off, most of all where the measured one is near zero.", "At Sr, Zn1, Zn2 and Al, a coarser mesh of k-points may change the gradient by up to a quarter, or by 0.04 × 10²¹ V/m² where it is small."]}, "run_times": {"this_property": ["r²SCAN single point with electric field gradients (5 atoms, 3,840 k-points): 35 s on 4 vCPUs (Intel Xeon).", "r²SCAN single point with electric field gradients on a coarser k-mesh as a check (5 atoms, 1,920 k-points): 37 s on 4 vCPUs (Intel Xeon).", "r²SCAN single point (5 atoms, 864 k-points): 35 s on 4 vCPUs (AMD EPYC).", "Together these used 7.1 vCPU-minutes."]}}